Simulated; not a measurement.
{"formula": "RuNb3S6", "space_group": "P6_322", "property": "magnetic ground state among collinear orders", "method": {"name": "r²SCAN", "program": "dft", "known_error": "On metals with no moment on V to Ni or in an f shell in our tests, it told rightly whether a magnet has a net moment or is an antiferromagnet in 4 of 7, gave moments to 7 of 18 that have no magnetic order, and made weak magnets' moments several times too large. Its competing phases and elements may have used any of our builds. Put on one zero, their energies agreed within 0.13 meV per atom in nine of ten, but about one magnetic run in fifty ended in another state."}, "notes": ["The moments are spins alone, and a site's is that within a sphere whose radius is about 0.4 of its atom's shortest bond."], "caution": "Some of these results are doubtful; see the notes after them.", "structure": {"cell": {"a": 5.789, "c": 11.918}, "sites": [["Ru", "2c", "1/3", "2/3", 0.25], ["Nb", "2a", 0, 0, 0], ["Nb", "4f", "1/3", "2/3", 0.5029], ["S", "12i", 0.002, 0.3342, 0.3688]], "relaxed_in": "r²SCAN", "starting_structure": "a calculated one from the Open Quantum Materials Database"}, "values": {"magnetic_order": "antiferromagnetic", "kind_of_order_is_decided_in_this_method": true, "net_moment_μB_per_formula_unit": 0.0, "site_moments_μB": {"Ru": [0.24, -0.24]}, "list_of_orders": [{"order": "the ground state's order (spins opposed in all of the Ru–Ru pairs at 6.83 Å)", "energy_meV_per_magnetic_atom": -2.9}, {"order": "no moments", "energy_meV_per_magnetic_atom": 0}]}, "ground_state": {"method": "r²SCAN", "program": "dft", "energy_above_hull_meV_per_atom": 0}, "notes_on_the_results": {"notes": ["By their coarse meshes of k-points, the list's energies can be several meV off.", "Spins are parallel out to 5.79 Å, and opposed in all of the Ru–Ru pairs at 6.83 Å and in all at 8.96 Å. The spins form alternating (001) layers, 6.0 Å apart. Only some starts reach its moments, and DFT often gives such a metal moments that the real one lacks, so this one's may not be real.", "This is the lowest state found from eight collinear starts. The list's distances and energies, per Ru, are from rougher runs with fewer k-points, on the structure relaxed from parallel spins. With the full k-points, and relaxed only where that promised a gain, this state lies 7.3 meV per Ru below the state without moments. Relaxing this order promised next to no gain, so its structure is the one to which the parallel start relaxed."]}}